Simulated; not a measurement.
{"material": "Mg₀.₃₁₂₅Cd₀.₀₆₂₅Zn₀.₆₂₅O/ZnO on ZnO(0001)", "family": "junctions of wurtzite nitrides and oxides", "design": {"substrate": "ZnO", "face": "0001", "first": "Mg0.3125Cd0.0625Zn0.625O", "second": "ZnO"}, "junction": "Mg₀.₃₁₂₅Cd₀.₀₆₂₅Zn₀.₆₂₅O/ZnO on ZnO(0001)", "substrate": "ZnO", "face": "0001", "method": "VASP. Each layer is strained to the substrate's lattice and relaxed in r²SCAN+rVV10. Its band edges are HSE06's, plus the shift that spin–orbit coupling gives the valence edge in r²SCAN. A superlattice of the two, relaxed in r²SCAN, lines them up. An alloy's conduction edge is the centre of its lowest unfolded valley.", "check_against_measurements": {"summary": "Against ten measured wurtzite junctions, all with GaN or ZnO as one side, changes in the barrier for holes were worse than predicting none. That comes from ScAlN on GaN, which missed a second-hand value (Jin et al., 2020, as quoted by Lonergan et al., 2026) by 0.79 eV. Our DFT code gives the same barrier within 0.01, and the cause is unchecked. Scandium was left out of these rules after that was seen. The other nine missed by 0.07 on average, where their measured barriers average only 0.11 and none is over 0.25, so they miss the bar too. Of four barriers for electrons, two came out at about half the measured value, and one at over twice it. Larger barriers are unchecked, and the gaps weren't scored.", "properties": {"barrier for electrons": {"bar": "missed, with only four measured junctions against the six needed, which were 0.18 eV off on barriers that average 0.33", "least_change_taken_as_resolved": "0.35 eV"}, "barrier for holes": {"bar": "missed, with an error in a change of 0.25 eV, or 0.09 without one junction with scandium, where predicting no change has 0.17 and the bar is half of that", "least_change_taken_as_resolved": "0.35 eV"}}, "failed": {"barrier for holes, counting one junction with scandium, which was then left out of the family": "an error in a change of 0.25 eV, against a bar of 0.09 and 0.17 for predicting no change"}}, "limits": "The atoms are at rest and the interfaces abrupt. Each layer is taken as coherent and uniform, whether or not it could be grown so. This method's gaps are mostly too small, by up to about 0.3 eV in cubic III–V compounds, 0.5 in cubic II–VI ones and 0.9 in ZnO, so it can close a narrow gap that is really open. On this polar face the layers' polarisation gives them fields. The barriers are the steps at the interfaces, without those. An alloy's small cell can split its top valence bands without any strain, which lifts its valence edge. The small cell also mixes the valleys, so the conduction edge can lie 0.3 eV above the cell's lowest level, and is then uncertain by about 0.1. The line-up is the mean over two cuts of the alloy's cell, of which the first is shown.", "definition": "A barrier is the step in energy that a carrier meets in passing from the first layer into the second, as the mean of the superlattice's two interfaces. For electrons it is the second layer's conduction edge less the first's, and for holes the first layer's valence edge less the second's.", "barriers_eV": {"HSE06": {"electrons": -0.263, "holes": -0.145}, "HSE06 with spin–orbit coupling": {"electrons": -0.263, "holes": -0.155}}, "alignment_as_calculated": "of type I, with both carriers in the second layer, though its smaller barrier is near enough to zero for the method's error to change the type", "fields_along_0001_in_the_superlattices_layers_MV_per_cm": [0.1, 0.8], "first_layer": {"material": "Mg0.3125Cd0.0625Zn0.625O", "cell": "one special quasirandom structure of 32 atoms", "unstrained_a_by_Vegards_law_A": 3.253, "mean_strain_in_plane_percent": -0.77, "strain_along_growth_axis_percent": 0.35, "mean_tensile_stress_in_plane_GPa": -2.2, "mean_bond_lengths_A": {"Cd–O": 2.152, "Mg–O": 1.961, "Zn–O": 1.969}, "band_gap_eV": {"HSE06": 2.899, "HSE06 with spin–orbit coupling": 2.89}, "HSE06_valleys_above_conduction_edge_eV": {"Γ": [0.0], "U": [4.48, 4.48, 4.47], "M": [5.06, 5.08, 5.06], "K": [5.98]}, "r2SCAN_splitting_of_top_two_valence_bands_by_strain_and_the_cells_low_symmetry_eV": 0.033, "structure_before_relaxing": {"cell_A": [[6.456, 0.0, 0.0], [-3.228, 5.591, 0.0], [0.0, 0.0, 10.545]], "symbols": ["Mg", "O", "Zn", "O", "Mg", "O", "Zn", "O", "Zn", "O", "Zn", "O", "Mg", "O", "Zn", "O", "Zn", "O", "Cd", "O", "Zn", "O", "Mg", "O", "Zn", "O", "Zn", "O", "Mg", "O", "Zn", "O"], "positions_A": [[0.0, 1.864, 1.318], [0.0, 1.864, 3.295], [1.614, 0.932, 3.954], [1.614, 0.932, 0.659], [0.0, 1.864, 6.59], [0.0, 1.864, 8.568], [1.614, 0.932, 9.227], [1.614, 0.932, 5.931], [-1.614, 4.659, 1.318], [-1.614, 4.659, 3.295], [0.0, 3.727, 3.954], [0.0, 3.727, 0.659], [-1.614, 4.659, 6.59], [-1.614, 4.659, 8.568], [0.0, 3.727, 9.227], [0.0, 3.727, 5.931], [3.228, 1.864, 1.318], [3.228, 1.864, 3.295], [4.842, 0.932, 3.954], [4.842, 0.932, 0.659], [3.228, 1.864, 6.59], [3.228, 1.864, 8.568], [4.842, 0.932, 9.227], [4.842, 0.932, 5.931], [1.614, 4.659, 1.318], [1.614, 4.659, 3.295], [3.228, 3.727, 3.954], [3.228, 3.727, 0.659], [1.614, 4.659, 6.59], [1.614, 4.659, 8.568], [3.228, 3.727, 9.227], [3.228, 3.727, 5.931]]}, "structure_after_relaxing": {"cell_A": [[6.456, 0.0, 0.0], [-3.228, 5.591, 0.0], [0.0, 0.0, 10.533]], "symbols": ["Mg", "O", "Zn", "O", "Mg", "O", "Zn", "O", "Zn", "O", "Zn", "O", "Mg", "O", "Zn", "O", "Zn", "O", "Cd", "O", "Zn", "O", "Mg", "O", "Zn", "O", "Zn", "O", "Mg", "O", "Zn", "O"], "positions_A": [[0.012, 1.869, 1.264], [0.098, 1.921, 3.209], [1.607, 0.946, 3.954], [1.606, 0.915, 0.643], [0.03, 1.89, 6.632], [0.003, 1.869, 8.593], [1.613, 0.913, 9.209], [1.601, 0.937, 5.938], [-1.599, 4.666, 1.336], [-1.609, 4.66, 3.329], [0.009, 3.713, 3.962], [-0.014, 3.727, 0.651], [-1.609, 4.656, 6.533], [-1.613, 4.658, 8.504], [-0.011, 3.74, 9.222], [0.009, 3.723, 5.945], [3.224, 1.858, 1.24], [3.113, 1.923, 3.201], [4.828, 0.933, 4.016], [4.857, 0.938, 0.636], [3.198, 1.883, 6.615], [3.222, 1.868, 8.594], [4.84, 0.929, 9.192], [4.857, 0.925, 6.187], [1.612, 4.656, 1.251], [1.609, 4.534, 3.212], [3.221, 3.718, 3.936], [3.254, 3.741, 0.645], [1.61, 4.621, 6.625], [1.613, 4.654, 8.583], [3.239, 3.739, 9.21], [3.219, 3.735, 5.926]]}}, "second_layer": {"material": "ZnO", "cell": "four atoms", "unstrained_a_by_Vegards_law_A": 3.228, "mean_strain_in_plane_percent": 0.0, "strain_along_growth_axis_percent": -0.02, "mean_tensile_stress_in_plane_GPa": -0.1, "mean_bond_lengths_A": {"Zn–O": 1.97}, "band_gap_eV": {"HSE06": 2.491, "HSE06 with spin–orbit coupling": 2.472}, "HSE06_valleys_above_conduction_edge_eV": {"Γ": [-0.0], "U": [4.82, 4.82, 4.82], "M": [5.35, 5.35, 5.35], "K": [6.86]}, "r2SCAN_splitting_of_top_two_valence_bands_eV": 0.036, "structure_before_relaxing": {"cell_A": [[3.228, 0.0, 0.0], [-1.614, 2.796, 0.0], [0.0, 0.0, 5.214]], "symbols": ["Zn", "O", "Zn", "O"], "positions_A": [[0.0, 1.864, 1.304], [0.0, 1.864, 3.259], [1.614, 0.932, 3.91], [1.614, 0.932, 0.652]]}, "structure_after_relaxing": {"cell_A": [[3.228, 0.0, 0.0], [-1.614, 2.796, 0.0], [0.0, 0.0, 5.213]], "symbols": ["Zn", "O", "Zn", "O"], "positions_A": [[0.0, 1.864, 1.293], [-0.0, 1.864, 3.268], [1.614, 0.932, 3.899], [1.614, 0.932, 0.662]]}}, "superlattice_before_relaxing": {"cell_A": [[6.456, 0.0, 0.0], [-3.228, 5.591, 0.0], [0.0, 0.0, 31.438]], "symbols": ["Mg", "O", "Zn", "O", "Mg", "O", "Zn", "O", "Zn", "O", "Zn", "O", "Mg", "O", "Zn", "O", "Zn", "O", "Cd", "O", "Zn", "O", "Mg", "O", "Zn", "O", "Zn", "O", "Mg", "O", "Zn", "O", "Mg", "O", "Zn", "O", "Zn", "O", "Zn", "O", "Zn", "O", "Cd", "O", "Zn", "O", "Zn", "O", "Zn", "O", "Zn", "O", "Zn", "O", "Zn", "O", "Zn", "O", "Zn", "O", "Zn", "O", "Zn", "O", "Zn", "O", "Zn", "O", "Zn", "O", "Zn", "O", "Zn", "O", "Zn", "O", "Zn", "O", "Zn", "O", "Zn", "O", "Zn", "O", "Zn", "O", "Zn", "O", "Zn", "O", "Zn", "O", "Zn", "O", "Zn", "O"], "positions_A": [[0.012, 1.869, 1.264], [0.098, 1.921, 3.209], [1.607, 0.946, 3.954], [1.606, 0.915, 0.643], [0.03, 1.89, 6.632], [0.003, 1.869, 8.593], [1.613, 0.913, 9.209], [1.601, 0.937, 5.938], [-1.599, 4.666, 1.336], [-1.609, 4.66, 3.329], [0.009, 3.713, 3.962], [-0.014, 3.727, 0.651], [-1.609, 4.656, 6.533], [-1.613, 4.658, 8.504], [-0.011, 3.74, 9.222], [0.009, 3.723, 5.945], [3.224, 1.858, 1.24], [3.113, 1.923, 3.201], [4.828, 0.933, 4.016], [4.857, 0.938, 0.636], [3.198, 1.883, 6.615], [3.222, 1.868, 8.594], [4.84, 0.929, 9.192], [4.857, 0.925, 6.187], [1.612, 4.656, 1.251], [1.609, 4.534, 3.212], [3.221, 3.718, 3.936], [3.254, 3.741, 0.645], [1.61, 4.621, 6.625], [1.613, 4.654, 8.583], [3.239, 3.739, 9.21], [3.219, 3.735, 5.926], [0.012, 1.869, 11.797], [0.098, 1.921, 13.742], [1.607, 0.946, 14.487], [1.606, 0.915, 11.176], [-1.599, 4.666, 11.869], [-1.609, 4.66, 13.862], [0.009, 3.713, 14.494], [-0.014, 3.727, 11.184], [3.224, 1.858, 11.773], [3.113, 1.923, 13.734], [4.828, 0.933, 14.549], [4.857, 0.938, 11.169], [1.612, 4.656, 11.784], [1.609, 4.534, 13.745], [3.221, 3.718, 14.469], [3.254, 3.741, 11.178], [0.0, 1.864, 17.092], [-0.0, 1.864, 19.068], [1.614, 0.932, 19.699], [1.614, 0.932, 16.461], [0.0, 1.864, 22.305], [-0.0, 1.864, 24.281], [1.614, 0.932, 24.912], [1.614, 0.932, 21.674], [0.0, 1.864, 27.518], [-0.0, 1.864, 29.494], [1.614, 0.932, 30.125], [1.614, 0.932, 26.887], [-1.614, 4.659, 17.092], [-1.614, 4.659, 19.068], [-0.0, 3.727, 19.699], [0.0, 3.727, 16.461], [-1.614, 4.659, 22.305], [-1.614, 4.659, 24.281], [-0.0, 3.727, 24.912], [0.0, 3.727, 21.674], [-1.614, 4.659, 27.518], [-1.614, 4.659, 29.494], [-0.0, 3.727, 30.125], [0.0, 3.727, 26.887], [3.228, 1.864, 17.092], [3.228, 1.864, 19.068], [4.842, 0.932, 19.699], [4.842, 0.932, 16.461], [3.228, 1.864, 22.305], [3.228, 1.864, 24.281], [4.842, 0.932, 24.912], [4.842, 0.932, 21.674], [3.228, 1.864, 27.518], [3.228, 1.864, 29.494], [4.842, 0.932, 30.125], [4.842, 0.932, 26.887], [1.614, 4.659, 17.092], [1.614, 4.659, 19.068], [3.228, 3.727, 19.699], [3.228, 3.727, 16.461], [1.614, 4.659, 22.305], [1.614, 4.659, 24.281], [3.228, 3.727, 24.912], [3.228, 3.727, 21.674], [1.614, 4.659, 27.518], [1.614, 4.659, 29.494], [3.228, 3.727, 30.125], [3.228, 3.727, 26.887]]}, "superlattice_after_relaxing": {"cell_A": [[6.456, 0.0, 0.0], [-3.228, 5.591, 0.0], [0.0, 0.0, 31.438]], "symbols": ["Mg", "O", "Zn", "O", "Mg", "O", "Zn", "O", "Zn", "O", "Zn", "O", "Mg", "O", "Zn", "O", "Zn", "O", "Cd", "O", "Zn", "O", "Mg", "O", "Zn", "O", "Zn", "O", "Mg", "O", "Zn", "O", "Mg", "O", "Zn", "O", "Zn", "O", "Zn", "O", "Zn", "O", "Cd", "O", "Zn", "O", "Zn", "O", "Zn", "O", "Zn", "O", "Zn", "O", "Zn", "O", "Zn", "O", "Zn", "O", "Zn", "O", "Zn", "O", "Zn", "O", "Zn", "O", "Zn", "O", "Zn", "O", "Zn", "O", "Zn", "O", "Zn", "O", "Zn", "O", "Zn", "O", "Zn", "O", "Zn", "O", "Zn", "O", "Zn", "O", "Zn", "O", "Zn", "O", "Zn", "O"], "positions_A": [[0.011, 1.875, 1.265], [0.085, 1.917, 3.205], [1.589, 0.935, 3.949], [1.597, 0.923, 0.647], [0.014, 1.87, 6.622], [-0.023, 1.846, 8.577], [1.591, 0.9, 9.195], [1.585, 0.919, 5.934], [-1.607, 4.667, 1.323], [-1.626, 4.653, 3.319], [-0.013, 3.706, 3.961], [-0.018, 3.726, 0.65], [-1.623, 4.64, 6.527], [-1.634, 4.642, 8.493], [-0.031, 3.718, 9.197], [-0.009, 3.704, 5.945], [3.208, 1.866, 1.25], [3.093, 1.921, 3.208], [4.813, 0.933, 4.01], [4.85, 0.94, 0.682], [3.183, 1.87, 6.609], [3.203, 1.85, 8.583], [4.817, 0.908, 9.17], [4.842, 0.908, 6.179], [1.602, 4.649, 1.267], [1.591, 4.528, 3.225], [3.207, 3.716, 3.938], [3.241, 3.743, 0.648], [1.594, 4.604, 6.61], [1.591, 4.637, 8.563], [3.215, 3.723, 9.193], [3.207, 3.724, 5.926], [-0.004, 1.853, 11.764], [0.086, 1.904, 13.704], [1.592, 0.922, 14.438], [1.589, 0.901, 11.159], [-1.619, 4.646, 11.829], [-1.626, 4.641, 13.818], [-0.01, 3.698, 14.44], [-0.03, 3.708, 11.16], [3.211, 1.839, 11.755], [3.106, 1.903, 13.715], [4.827, 0.915, 14.526], [4.843, 0.922, 11.143], [1.592, 4.643, 11.761], [1.597, 4.52, 13.719], [3.211, 3.705, 14.429], [3.23, 3.721, 11.159], [0.035, 1.876, 17.138], [0.028, 1.877, 19.107], [1.628, 0.923, 19.731], [1.611, 0.927, 16.426], [0.019, 1.878, 22.313], [0.024, 1.885, 24.285], [1.639, 0.96, 24.92], [1.639, 0.945, 21.698], [0.02, 1.885, 27.537], [0.006, 1.877, 29.51], [1.627, 0.932, 30.12], [1.634, 0.96, 26.891], [-1.616, 4.65, 17.065], [-1.603, 4.663, 19.047], [0.001, 3.741, 19.73], [0.002, 3.715, 16.427], [-1.588, 4.677, 22.336], [-1.587, 4.682, 24.303], [0.031, 3.746, 24.919], [0.02, 3.747, 21.697], [-1.591, 4.682, 27.5], [-1.604, 4.672, 29.469], [0.002, 3.752, 30.123], [0.026, 3.744, 26.89], [3.191, 1.877, 17.132], [3.225, 1.877, 19.102], [4.854, 0.936, 19.685], [4.841, 0.924, 16.691], [3.259, 1.878, 22.316], [3.255, 1.885, 24.288], [4.869, 0.955, 24.923], [4.866, 0.948, 21.669], [3.25, 1.886, 27.526], [3.238, 1.878, 29.499], [4.845, 0.942, 30.14], [4.864, 0.955, 26.894], [1.613, 4.609, 17.132], [1.626, 4.645, 19.102], [3.251, 3.738, 19.73], [3.222, 3.716, 16.421], [1.639, 4.682, 22.316], [1.64, 4.684, 24.288], [3.252, 3.749, 24.918], [3.257, 3.747, 21.698], [1.635, 4.682, 27.524], [1.623, 4.676, 29.496], [3.245, 3.748, 30.12], [3.246, 3.747, 26.889]]}, "run_times": ["r²SCAN+rVV10 relaxation of a strained layer in VASP, 2 runs (4 to 32 atoms): 170 to 2,417 s each on 16 vCPUs (AMD EPYC, Intel Xeon).", "r²SCAN and HSE06 levels of a strained layer in VASP, 2 runs (4 to 32 atoms): 267 to 3,968 s each on 16 vCPUs (AMD EPYC, Intel Xeon).", "r²SCAN levels of a strained layer, without and with spin–orbit coupling, in VASP, 2 runs (4 to 32 atoms): 101 to 1,134 s each on 16 vCPUs (AMD EPYC, Intel Xeon).", "r²SCAN relaxation of the superlattice in VASP, 2 runs (96 atoms): 2,367 to 2,984 s each on 60 vCPUs (AMD EPYC)."]}